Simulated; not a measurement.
{"title": "Selective deposition: a molecule's loss from a full layer of SiMe₃(NMe₂) [(dimethylamino)trimethylsilane] on amorphous TiO₂ with 4.1 OH per nm², by H₂O [water]", "notation": "A star marks what is bound to the surface. Where an atom or a bond is called the face's, it may be the layer's.", "scope": "Only a few sorts of loss were searched, and “the by-product” is whatever leaves the layer. No other isomer of what leaves was searched.", "series": [{"series": "Selective deposition: a molecule's loss from a layer of SiMe₃(NMe₂) [(dimethylamino)trimethylsilane] on each surface, by H₂O [water]", "what_changes": "the surface"}, {"series": "Selective deposition: a molecule's loss from a layer of each inhibitor on amorphous TiO₂ with 4.1 OH per nm², by H₂O [water]", "what_changes": "the inhibitor"}, {"series": "Selective deposition: a molecule's loss from a layer of SiMe₃(NMe₂) [(dimethylamino)trimethylsilane] on amorphous TiO₂ with 4.1 OH per nm², by each co-reactant", "what_changes": "the co-reactant"}], "method": {"slab": "The slab is a free film of fixed area, which a learned potential quenched from the melt and r²SCAN+rVV10 relaxed. Its lower part is held, and its back is bare. r²SCAN+rVV10 chose the places of three split water molecules on top, and found none of the potential's annealed forms lower. It carries a layer of SiC₃H₉ from SiMe₃(NMe₂), held by Si–O bonds, in place of some of the face's H (SiMe₃(NMe₂) + H* → SiC₃H₉* + C₂H₇N), with 5 in the cell, or 3.4 per nm². Learned potentials proposed that packing, and it's full by our own criterion. For each sort of loss up to three molecules were tried, from the half that the potential finds better held (or the nearest pairs, for a disulfide), and the easiest is given. A weaker one may go sooner, and the last ones later. For this record DFT relaxed all but the 47 held atoms of the slab's 177 (Ti₃₆Si₅C₁₅H₄₆O₇₅), in a periodic cell of 13.00 by 13.00 Å at 120° (1.46 nm²) that is 32.5 Å high.", "dft": "Plane-wave PAW DFT, with a cutoff of 540 eV (around which the plane waves fade out), the Γ point alone, Gaussian smearing of 0.01 eV and a dipole correction. Each gas is one molecule in a box, at the same cutoff. Structures were converged on r²SCAN+rVV10's own forces, to 0.03 eV/Å unless a doubt says otherwise, by our optimiser, in which a learned potential only chooses the next point. Each energy is then a single point with a search for lower electronic states, magnetic ones included. The values in HSE06-D3(BJ), optB88-vdW, rev-vdW-DF2 and ωB97M-V are such single points on r²SCAN+rVV10's structures, and not those methods' own minima or saddles.", "search_for_poses": "The bound state is the lowest unreacted one that the searches for reactions met, so only places near the reacting sites were tried.", "search_for_reactions": "The sorts of reaction were chosen by rule, from the molecule's groups and the face's sites. Each was searched with the potential PET-MAD (PET-MAD-S 1.6, learned from r²SCAN without spin), with D3(BJ) added, from many docked starts at a few sites of each kind, by climbing from half-made bonds and by driving them. DFT followed the likeliest paths of the likeliest sorts, going by their tops and by how firmly their products are held. A product is its own path's, and a lower one may lie at another site. A saddle has a negative curvature in DFT, and was followed down on both sides. No barrier was searched for between the gas, the bound state and a path's own start. A lower path, or another reaction altogether, may exist.", "warnings": "The optimiser's points go through the program's interface for dynamics, which can warn of a trajectory's energy whenever the search jumps to an unrelated structure. A real change of electronic state at a given structure shows against its single point, and is then listed as a doubt.", "states": "All of these are r²SCAN+rVV10's, unless a key names another method. An atom's number is its place in the cell, and a bonded neighbour is any atom within about 1.3 times the sum of the covalent radii, which at a saddle can be a mere contact. Energies count from the surface before the step, with any arriving gas far away. An imaginary wavenumber is from DFT's curvature along a direction that the optimiser's model gave, so its size is a lower limit. A slab's gap and edges are those of the whole thin slab at its k-points, surface states and underside included, so they aren't the material's own. Where a molecule has no bound empty level, its LUMO is a state of its box. The dipole is the whole cell's, and is positive where its positive end is on top. Lists of vibrations hold the other atoms still, and so can give a smaller imaginary one. Positions are those of the molecule and the atoms that hold it, with the vacuum along +z."}, "known_errors": ["This method's transition states missed our check against measurements: r²SCAN+rVV10 put 18 of 19, mostly of small molecules on silicon and metals, lower against the gas than experiments do, and was off by 0.38 eV on average (76% of their mean size, or 3.7 decades in a rate at 250 °C), and rev-vdW-DF2 by 0.30 eV (59%). A second check judged r²SCAN+rVV10's mean errors by pass marks that we fixed beforehand. Its measurements are mostly of small molecules, and its desorptions mostly of weakly bound ones, near 200 K. The 55 free-energy barriers to desorption from metals were 22% off, mostly too high, which passes, but is no better than guessing one value for all (rev-vdW-DF2 was 30% off, mostly too low, and misses). Without Au and Ag r²SCAN+rVV10's error is 32%, which would miss. The 31 on bare oxides and graphite were 18% off, which passes (rev-vdW-DF2 was 29% off, and misses). The 20 prefactors of desorption were 1.5 decades off, mostly too high, which only just passes, but is no better than guessing one value for all. The 16 free-energy barriers to a first reaction on metals were 26% off, mostly too low, which misses (rev-vdW-DF2 was 26% off, mostly too low, and misses). The 14 free-energy barriers to a layer's decomposition on metals were 51% off, mostly too high, which misses, and is no better than guessing one value for all (rev-vdW-DF2 was 50% off, and misses). The worst was four times too high, in a perfect layer that left its fragments no free site, and 3 more layers gave no value. The 10 chances that a precursor reacts at a collision were 4.2 decades off, too high in 8, which misses, and is no better than guessing one value for all (rev-vdW-DF2 was 4.0 decades off, too high in 8, and misses). About half of those references are our estimates from the dose that saturates a face, whereas the calculation is for its best site. The 12 chances that H₂ or CH₄ reacts at a collision with a metal were 1.6 decades off, too high in 12, which passes (rev-vdW-DF2 was 1.0 decades off, too high in 10, and passes). The 43 full layers' densities were 27% off, which misses. On metals the outcome was right for 42 of 43 molecules that react on heating, and 18 of 27 that leave whole, which misses. Another 5 of its slowest cases hadn't ended. No rate was checked for a precursor of Mo, Ru or Hf, on a native oxide, or for any precursor on a layer.", "Outside the rates, energies are electronic ones, extrapolated to no smearing, with no zero-point, thermal or entropy terms and no spin–orbit coupling. They hold for this slab and coverage, and the slab's size wasn't varied for this case.", "The layer is one small, perfect patch, and its neighbours' rearranging adds noise to every energy. A molecule beside a gap, a step or an earlier loss may go much sooner. One that has made further bonds to the face or to its neighbours, which this layer leaves out, may go much later.", "These are calculated steps on ideal slabs, and no forecast of whether or where a film grows, even where the methods agree. A rule that we built on such steps called 22 of 50 published cases of selective deposition rightly (44%), where always saying “no selectivity” gets 25."], "binding": {"value": {"quantity": "adsorption energy, which is negative where it binds. With its sign turned it's the barrier to desorption, if none lies in the way of adsorption", "eV": {"r²SCAN+rVV10": -0.47, "HSE06-D3(BJ)": -0.39, "optB88-vdW": -0.45, "rev-vdW-DF2": -0.39, "ωB97M-V": -0.43}, "agreement": "The slab's 5 methods with dispersion agree on the sign, and span 0.08 eV, or 17% of r²SCAN+rVV10's value."}, "held_by": "1 hydrogen bond between its H and the face's O", "shortest_distances_Å": {"its H to the face's O": 2.05}, "states": {"the surface alone": {"bonded_neighbours_Å": {"O24": "Ti67 1.82, Ti13 1.82", "Ti82": "O93 1.79, O86 1.82, O42 1.86, O92 2.00, O83 2.08"}, "bader_charges_e": {"O24": -1.13, "Ti82": 2.3}, "gap_eV": {"r²SCAN+rVV10": 3.03, "HSE06-D3(BJ)": 4.17}, "band_edges_from_the_vacuum_eV": {"r²SCAN+rVV10": {"highest_filled": -6.64, "lowest_empty": -3.6}, "HSE06-D3(BJ)": {"highest_filled": -7.31, "lowest_empty": -3.14}}, "dipole_e_Å": 1.06}, "the free molecule": {"bonded_neighbours_Å": {"O178": "H179 0.96, H180 0.96", "H179": "O178 0.96", "H180": "O178 0.96"}, "bader_charges_e": {"O178": -1.13, "H179": 0.57, "H180": 0.57}, "homo_lumo_gap_eV": {"r²SCAN+rVV10": 7.22, "HSE06-D3(BJ)": 7.97}}, "the bound molecule": {"bonded_neighbours_Å": {"O24": "Ti13 1.84, Ti67 1.84", "Ti82": "O93 1.78, O86 1.83, O42 1.86, O92 1.99, O83 2.09", "O178": "H179 0.96, H180 0.97", "H179": "O178 0.96", "H180": "O178 0.97"}, "bader_charges_e": {"O24": -1.16, "Ti82": 2.3, "O178": -1.18, "H179": 0.57, "H180": 0.59, "sum over the atoms from the gas": -0.01}, "gap_eV": {"r²SCAN+rVV10": 2.9, "HSE06-D3(BJ)": 4.03}, "dipole_e_Å": 0.97}}, "vibrations": {"method": "r²SCAN+rVV10, harmonic, with imaginary wavenumbers written as negative", "moving_atoms": "H2O2", "zero_point_energy_less_the_reactants_eV": 0.08, "wavenumbers_per_cm": [3810, 3685, 1639, 662, 513, 470, 346, 308, 245, 150, 95, 76]}, "positions_Å": "Ti13 7.28 8.28 14.05; O24 6.76 7.93 15.77; O42 8.51 2.75 13.86; Ti67 5.03 7.56 16.29; Ti82 7.62 3.98 14.92; O83 6.27 3.90 13.33; O86 8.25 3.23 16.47; O92 5.82 4.17 15.76; O93 8.45 5.56 14.93; O178 8.34 6.36 17.81; H179 8.51 5.49 17.44; H180 7.90 6.84 17.08"}, "reactions": [{"sort": "the group's replacement by the co-reactant", "equation": "C₃H₉OSi* + H₂O → C₃H₁₀OSi + OH*", "reacting_bonds": {"where_the_path's_search_began": "at a Ti atom bonded to four O, for the first molecule that was tried", "bonds_to_form": ["H179–O110", "O178–Ti49"], "bonds_to_break": ["O178–H179"], "bonds_free_to_break_or_stay": ["O110–Ti49"]}, "outcome": "One saddle was found on the path.", "values": [{"quantity": "barrier, from the bound molecule to the highest saddle", "eV": {"r²SCAN+rVV10": 0.72, "HSE06-D3(BJ)": 0.86, "optB88-vdW": 0.79, "rev-vdW-DF2": 0.78, "ωB97M-V": 0.85}, "agreement": "The slab's 5 methods with dispersion span 0.14 eV, or 19% of r²SCAN+rVV10's value."}, {"quantity": "energy of the highest saddle, from the reactants apart", "eV": {"r²SCAN+rVV10": 0.25, "HSE06-D3(BJ)": 0.47, "optB88-vdW": 0.33, "rev-vdW-DF2": 0.39, "ωB97M-V": 0.42}, "agreement": "The slab's 5 methods with dispersion agree on the sign, and span 0.22 eV, or 88% of r²SCAN+rVV10's value."}, {"quantity": "reaction energy with all the products on the surface, from the reactants apart", "eV": {"r²SCAN+rVV10": 0.15, "HSE06-D3(BJ)": 0.37, "optB88-vdW": 0.23, "rev-vdW-DF2": 0.31, "ωB97M-V": 0.22}, "agreement": "The slab's 5 methods with dispersion agree on the sign, and span 0.22 eV, or 147% of r²SCAN+rVV10's value."}, {"quantity": "reaction energy with the by-product in the gas, from the reactants apart", "eV": {"r²SCAN+rVV10": 0.64, "HSE06-D3(BJ)": 0.81, "optB88-vdW": 0.82, "rev-vdW-DF2": 0.63, "ωB97M-V": 0.7}, "agreement": "The slab's 5 methods with dispersion agree on the sign, and span 0.19 eV, or 30% of r²SCAN+rVV10's value."}, {"quantity": "desorption energy of the by-product, which includes the surface's relaxation afterwards, with no barrier searched for", "eV": {"r²SCAN+rVV10": 0.48, "HSE06-D3(BJ)": 0.44, "optB88-vdW": 0.59, "rev-vdW-DF2": 0.32, "ωB97M-V": 0.48}, "agreement": "The slab's 5 methods with dispersion agree on the sign, and span 0.27 eV, or 56% of r²SCAN+rVV10's value."}], "states": [{"state": "the path's start", "is": "a minimum", "energy_eV": -0.21, "lengths_Å": {"H179–O110": 2.28, "O178–Ti49": 2.29, "O178–H179": 0.96, "O110–Ti49": 1.84}}, {"state": "the saddle", "is": "a saddle", "energy_eV": 0.25, "lengths_Å": {"H179–O110": 1.13, "O178–Ti49": 2.07, "O178–H179": 1.27, "O110–Ti49": 2.06}, "angles_deg": {"O178–H179–O110": 139, "Ti49–O110–H179": 78, "H179–O178–Ti49": 75, "O110–Ti49–O178": 66}, "imaginary_wavenumber_per_cm": 585, "bonded_neighbours_Å": {"Ti49": "O51 1.81, O86 1.82, O102 1.82, O110 2.06, O178 2.07, H179 2.14", "O110": "H179 1.13, Si152 1.67, Ti49 2.06", "O178": "H180 0.96, Ti49 2.07", "H179": "O110 1.13, Ti49 2.14"}, "bader_charges_e": {"Ti49": 2.32, "O110": -1.49, "O178": -1.22, "H179": 0.64}, "gap_eV": {"r²SCAN+rVV10": 3.13, "HSE06-D3(BJ)": 4.28}, "dipole_e_Å": 1.19}, {"state": "the path's end", "is": "a minimum", "energy_eV": 0.15, "lengths_Å": {"H179–O110": 0.98, "O178–Ti49": 1.93, "O178–H179": 1.68, "O110–Ti49": 2.2}, "bonded_neighbours_Å": {"Ti49": "O102 1.82, O51 1.82, O86 1.85, O178 1.93, O110 2.20", "O110": "H179 0.98, Si152 1.69, Ti49 2.20", "O178": "H180 0.96, Ti49 1.93", "H179": "O110 0.98"}, "bader_charges_e": {"Ti49": 2.32, "O110": -1.46, "O178": -1.21, "H179": 0.64}, "gap_eV": {"r²SCAN+rVV10": 3.15, "HSE06-D3(BJ)": 4.3}, "dipole_e_Å": 1.28}, {"state": "the surface after the step", "is": "a minimum", "lengths_Å": {"O178–Ti49": 1.81}, "bonded_neighbours_Å": {"Ti49": "O86 1.80, O102 1.80, O178 1.81, O51 1.83", "O178": "H180 0.96, Ti49 1.81"}, "bader_charges_e": {"Ti49": 2.29, "O178": -1.17}, "gap_eV": {"r²SCAN+rVV10": 3.05, "HSE06-D3(BJ)": 4.19}, "band_edges_from_the_vacuum_eV": {"r²SCAN+rVV10": {"highest_filled": -6.64, "lowest_empty": -3.59}, "HSE06-D3(BJ)": {"highest_filled": -7.32, "lowest_empty": -3.13}}, "dipole_e_Å": 1.08}, {"state": "the leaving gas", "is": "a molecule of SiC₃H₁₀O", "lengths_Å": {"H179–O110": 0.96}, "bonded_neighbours_Å": {"O110": "H179 0.96, Si152 1.66", "H179": "O110 0.96"}, "bader_charges_e": {"O110": -1.43, "H179": 0.58}, "homo_lumo_gap_eV": {"r²SCAN+rVV10": 6.59, "HSE06-D3(BJ)": 6.97}}], "vibrations_at_its_top": {"method": "r²SCAN+rVV10, harmonic, with imaginary wavenumbers written as negative", "moving_atoms": "C3H11O2SiTi", "zero_point_energy_less_the_reactants_eV": -0.01, "wavenumbers_per_cm": [3817, 3111, 3104, 3100, 3098, 3092, 3090, 3016, 3015, 3013, 1817, 1463, 1452, 1447, 1444, 1441, 1432, 1274, 1269, 1266, 1244, 941, 895, 858, 851, 767, 754, 715, 697, 684, 665, 655, 592, 551, 501, 427, 408, 336, 295, 280, 245, 234, 211, 209, 177, 167, 151, 137, 107, 78, 67, 59, 43, -585]}, "positions_Å": {"the saddle": "Ti49 9.56 1.92 16.75; O51 10.83 2.40 15.55; O86 8.17 3.05 16.39; O102 8.80 0.35 16.23; O110 9.86 2.95 18.50; Si152 10.04 4.31 19.46; C153 11.83 4.37 19.96; H154 12.03 5.21 20.63; H155 12.10 3.45 20.49; H156 12.49 4.46 19.10; C157 9.49 5.78 18.48; H158 10.16 6.00 17.65; H159 9.45 6.67 19.12; H160 8.49 5.63 18.07; C161 8.99 4.08 20.99; H162 7.93 3.98 20.74; H163 9.10 4.93 21.66; H164 9.29 3.18 21.54; O178 10.45 0.79 18.23; H179 10.21 1.91 18.78; H180 9.97 0.00 18.51", "the surface after the step": "Ti49 9.53 1.95 16.65; O51 10.87 2.43 15.51; O86 8.18 3.13 16.44; O102 8.90 0.28 16.41; O178 10.14 2.06 18.36; H180 9.86 1.53 19.10"}}, {"sort": "the group's removal with the co-reactant", "equation": "C₃H₉Si* + H₂O → C₃H₁₀OSi + H*", "reacting_bonds": {"where_the_path's_search_began": "with its hydrogen going to an O atom bonded to one Si and one Ti, for the second molecule that was tried", "bonds_to_form": ["Si113–O178", "H179–O81"], "bonds_to_break": ["O178–H179", "Si113–O81"]}, "outcome": "One saddle was found on the path.", "values": [{"quantity": "barrier, from the bound molecule to the highest saddle", "eV": {"r²SCAN+rVV10": 1.27, "HSE06-D3(BJ)": 1.28, "optB88-vdW": 1.23, "rev-vdW-DF2": 1.19, "ωB97M-V": 1.31}, "agreement": "The slab's 5 methods with dispersion span 0.12 eV, or 9% of r²SCAN+rVV10's value."}, {"quantity": "energy of the highest saddle, from the reactants apart", "eV": {"r²SCAN+rVV10": 0.8, "HSE06-D3(BJ)": 0.9, "optB88-vdW": 0.78, "rev-vdW-DF2": 0.8, "ωB97M-V": 0.88}, "agreement": "The slab's 5 methods with dispersion agree on the sign, and span 0.12 eV, or 15% of r²SCAN+rVV10's value."}, {"quantity": "reaction energy with all the products on the surface, from the reactants apart", "eV": {"r²SCAN+rVV10": -0.39, "HSE06-D3(BJ)": -0.28, "optB88-vdW": -0.39, "rev-vdW-DF2": -0.35, "ωB97M-V": -0.29}, "agreement": "The slab's 5 methods with dispersion agree on the sign, and span 0.11 eV, or 28% of r²SCAN+rVV10's value."}, {"quantity": "reaction energy with the by-product in the gas, from the reactants apart", "eV": {"r²SCAN+rVV10": 0.58, "HSE06-D3(BJ)": 0.84, "optB88-vdW": 0.79, "rev-vdW-DF2": 0.51, "ωB97M-V": 0.75}, "agreement": "The slab's 5 methods with dispersion agree on the sign, and span 0.33 eV, or 57% of r²SCAN+rVV10's value."}, {"quantity": "desorption energy of the by-product, which includes the surface's relaxation afterwards, with no barrier searched for", "eV": {"r²SCAN+rVV10": 0.97, "HSE06-D3(BJ)": 1.12, "optB88-vdW": 1.18, "rev-vdW-DF2": 0.87, "ωB97M-V": 1.04}, "agreement": "The slab's 5 methods with dispersion agree on the sign, and span 0.31 eV, or 32% of r²SCAN+rVV10's value."}], "states": [{"state": "the saddle", "is": "a saddle", "energy_eV": 0.8, "lengths_Å": {"Si113–O178": 1.98, "H179–O81": 2.28, "O178–H179": 0.98, "Si113–O81": 1.89}, "angles_deg": {"H179–O178–Si113": 115, "O81–Si113–O178": 77, "O178–H179–O81": 86, "Si113–O81–H179": 75}, "imaginary_wavenumber_per_cm": 62, "bonded_neighbours_Å": {"O81": "Ti73 1.72, Si113 1.89", "Si113": "C114 1.86, C122 1.88, C118 1.92, O81 1.89, O178 1.98", "O178": "H179 0.98, H180 0.99, Si113 1.98", "H179": "O178 0.98"}, "bader_charges_e": {"O81": -1.22, "Si113": 3.03, "O178": -1.33, "H179": 0.64}, "gap_eV": {"r²SCAN+rVV10": 2.39, "HSE06-D3(BJ)": 3.43}, "dipole_e_Å": 1.08}, {"state": "the path's end", "is": "a minimum", "energy_eV": -0.39, "lengths_Å": {"Si113–O178": 1.69, "H179–O81": 1.01, "O178–H179": 1.59, "Si113–O81": 3.35}, "bonded_neighbours_Å": {"O81": "H179 1.01, Ti73 1.74", "Si113": "O178 1.69, C122 1.85, C114 1.85, C118 1.87", "O178": "H180 0.97, Si113 1.69", "H179": "O81 1.01"}, "bader_charges_e": {"O81": -1.18, "Si113": 3.04, "O178": -1.44, "H179": 0.67}, "gap_eV": {"r²SCAN+rVV10": 3.05, "HSE06-D3(BJ)": 4.18}, "dipole_e_Å": 1.14}, {"state": "the surface after the step", "is": "a minimum", "lengths_Å": {"H179–O81": 0.97}, "bonded_neighbours_Å": {"O81": "H179 0.97, Ti73 1.80", "H179": "O81 0.97"}, "bader_charges_e": {"O81": -1.13, "H179": 0.61}, "gap_eV": {"r²SCAN+rVV10": 3.02, "HSE06-D3(BJ)": 4.15}, "band_edges_from_the_vacuum_eV": {"r²SCAN+rVV10": {"highest_filled": -6.66, "lowest_empty": -3.64}, "HSE06-D3(BJ)": {"highest_filled": -7.34, "lowest_empty": -3.18}}, "dipole_e_Å": 1.04}]}], "rates": {"about": "Rates are by transition-state theory, from each named method's energies on r²SCAN+rVV10's structures, with a value for each temperature. The spread is the range of the methods' logarithms. rev-vdW-DF2 and optB88-vdW are close kin, so their agreement shows little. Gases are ideal, with their translation, rigid rotation, symmetry number and spin. Calculated vibrations are r²SCAN+rVV10's harmonic ones, of the whole molecule and of the surface's light atoms that it engages. A small imaginary one counts as real, and any under 50 cm⁻¹ is raised to that. Estimated vibrations come from a rule of ours, which turns a gas's rigid motions into soft vibrations and is fitted to calculated ones, so their prefactors are only typical ones. On 919 calculated states, most of them outside that fit, it misses the free energy's thermal part by 12% on average (about 13-fold in a rate at 280 °C), and by far more with bulky ligands, so it's shifted to match a like calculated state where there is one. Every site is taken to cover 0.2 nm², to match the calculated one, to ignore its neighbours and to trap each molecule that strikes it while it's empty. Desorption follows from that by detailed balance. “At once” marks a constant over kT/h, about 10¹³ s⁻¹, where this theory fails and no spread is given. A reaction's rate is how fast an unreacted site is converted for good, if that were its only reaction. A layer's group that leaves as a molecule counts as lost only once it's in the gas. The rate includes the wait for a molecule, so it can't exceed the collisions, and methods that all reach that limit may still differ on the barrier. Tunnelling, other conformers and a weakly bound molecule's free gliding are left out, so the spread isn't the whole error. These are single steps on an ideal face, and not rates of growth.", "celsius": [150, 250, 350, 450], "gas_pressure_Pa": 10, "log10_collisions_with_a_site_per_second": [4.8, 4.7, 4.7, 4.7], "the_whole_molecule": {"vibrations": "calculated", "entropy_of_adsorption_J_per_mol_K_at_250_C_and_1_bar": -126, "desorption": {"log10_prefactor_per_second_at_250_C": 15.1, "arrhenius_activation_energy_eV_at_250_C": {"r²SCAN+rVV10": 0.36, "rev-vdW-DF2": 0.28, "optB88-vdW": 0.34, "HSE06-D3(BJ)": 0.27, "ωB97M-V": 0.32}, "log10_rate_constant_per_second": {"r²SCAN+rVV10": [10.8, 11.7, 12.2, 12.6], "rev-vdW-DF2": [11.7, 12.4, 12.8, 13.1], "optB88-vdW": [11.0, 11.8, 12.3, 12.7], "HSE06-D3(BJ)": [11.8, 12.4, 12.9, 13.1], "ωB97M-V": [11.3, 12.0, 12.5, 12.8], "spread": [1.0, 0.7, 0.7, 0.5]}}, "log10_share_of_sites_taken_if_it_did_not_react": {"r²SCAN+rVV10": [-6.0, -6.9, -7.5, -7.9], "rev-vdW-DF2": [-6.9, -7.7, -8.1, -8.4], "optB88-vdW": [-6.2, -7.1, -7.6, -8.0], "HSE06-D3(BJ)": [-7.0, -7.7, -8.2, -8.5], "ωB97M-V": [-6.5, -7.3, -7.8, -8.2], "spread": [1.0, 0.8, 0.7, 0.6]}}, "reactions": [{"equation": "C₃H₉OSi* + H₂O → C₃H₁₀OSi + OH*", "vibrations": "calculated", "over_its_transition_state_from_the_bound_molecule": {"log10_prefactor_per_second_at_250_C": 11.4, "arrhenius_activation_energy_eV_at_250_C": {"r²SCAN+rVV10": 0.61, "rev-vdW-DF2": 0.67, "optB88-vdW": 0.67, "HSE06-D3(BJ)": 0.75, "ωB97M-V": 0.74}, "log10_rate_constant_per_second": {"r²SCAN+rVV10": [4.1, 5.5, 6.4, 7.1], "rev-vdW-DF2": [3.4, 4.9, 5.9, 6.7], "optB88-vdW": [3.3, 4.9, 5.9, 6.7], "HSE06-D3(BJ)": [2.5, 4.2, 5.3, 6.2], "ωB97M-V": [2.6, 4.2, 5.4, 6.2], "spread": [1.6, 1.3, 1.1, 0.9]}}, "log10_reverse_rate_constant_per_second": {"r²SCAN+rVV10": [12.6, 12.6, 12.6, 12.7], "rev-vdW-DF2": [12.9, 12.9, 12.8, 12.8], "optB88-vdW": [12.5, 12.6, 12.6, 12.6], "HSE06-D3(BJ)": [12.6, 12.6, 12.6, 12.6], "ωB97M-V": [11.5, 11.7, 11.9, 12.0], "spread": [1.4, 1.2, 0.9, 0.8]}, "desorption_of_its_by_product": "at once", "log10_chance_that_a_colliding_molecule_reacts_before_it_leaves": {"r²SCAN+rVV10": [-6.7, -6.2, -5.8, -5.5], "rev-vdW-DF2": [-8.3, -7.5, -6.9, -6.4], "optB88-vdW": [-7.8, -7.0, -6.4, -6.0], "HSE06-D3(BJ)": [-9.3, -8.3, -7.5, -7.0], "ωB97M-V": [-8.7, -7.8, -7.1, -6.6], "spread": [2.6, 2.1, 1.7, 1.5]}, "log10_rate_per_site_per_second_if_it_were_the_only_reaction": {"r²SCAN+rVV10": [-2.0, -1.5, -1.1, -0.8], "rev-vdW-DF2": [-3.6, -2.7, -2.2, -1.7], "optB88-vdW": [-3.0, -2.2, -1.7, -1.3], "HSE06-D3(BJ)": [-4.6, -3.5, -2.8, -2.3], "ωB97M-V": [-3.9, -3.0, -2.4, -1.9], "spread": [2.6, 2.0, 1.7, 1.5]}}, {"equation": "C₃H₉Si* + H₂O → C₃H₁₀OSi + H*", "vibrations": "calculated and estimated", "over_its_transition_state_from_the_bound_molecule": {"log10_prefactor_per_second_at_250_C": 11.4, "log10_rate_constant_per_second": {"r²SCAN+rVV10": [-3.0, -0.3, 1.6, 2.9], "rev-vdW-DF2": [-2.1, 0.5, 2.2, 3.5], "optB88-vdW": [-2.6, 0.0, 1.9, 3.2], "HSE06-D3(BJ)": [-3.2, -0.4, 1.5, 2.8], "ωB97M-V": [-3.6, -0.8, 1.2, 2.6], "spread": [1.5, 1.3, 1.0, 0.9]}}, "log10_rate_per_site_per_second_if_it_were_the_only_reaction": {"r²SCAN+rVV10": [-9.1, -7.2, -5.9, -5.0], "rev-vdW-DF2": [-9.1, -7.2, -5.9, -5.0], "optB88-vdW": [-8.9, -7.0, -5.8, -4.8], "HSE06-D3(BJ)": [-10.2, -8.1, -6.7, -5.6], "ωB97M-V": [-10.1, -8.0, -6.6, -5.6], "spread": [1.3, 1.1, 0.9, 0.8]}}]}, "notes_on_the_results": {"doubts": ["This is one patch of 1.5 nm² of one glass, whose sites differ from each other and from other patches'. It has a hollow about 5 Å deep. In r²SCAN+rVV10 its three water molecules gain 1.35, 1.05 and 0.44 eV in turn, so the last is too weakly bound to stay even in moist air, and the second would probably desorb in a hot, dry reactor."]}, "run_times": ["r²SCAN+rVV10 relaxation, with the learned potential PET-MAD choosing the steps, 11 runs (165 to 180 atoms): 96 to 221 s each on 16 vCPUs (AMD EPYC, Intel Xeon).", "r²SCAN+rVV10 single point, with a search for lower electronic states, 17 runs (165 to 180 atoms): 183 to 525 s each on 16 vCPUs (AMD EPYC, Intel Xeon).", "r²SCAN+rVV10 relaxation of a molecule in the DFT code, with the learned potential PET-MAD choosing the steps, 3 runs (3 to 15 atoms): 14 to 48 s each on 8 vCPUs (AMD EPYC).", "r²SCAN+rVV10 single point of a molecule in the DFT code, with a search for lower electronic states, 3 runs (3 to 15 atoms): 15 to 59 s each on 8 vCPUs (AMD EPYC).", "search for the step's paths with the learned potential PET-MAD and D3(BJ), 2 runs (180 atoms): 6,940 to 10,488 s each on 32 vCPUs (AMD EPYC).", "r²SCAN+rVV10 search for saddles and their ends in the DFT code, with the learned potential PET-MAD choosing the steps, 2 runs (180 atoms): 1,523 to 1,862 s each on 16 vCPUs (AMD EPYC, Intel Xeon).", "anneals by molecular dynamics, and relaxations with a learned potential, and not DFT, 2 runs (165 atoms): 19 to 34 s each on one shared H100.", "rev-vdW-DF2 single point of a molecule in the DFT code, with a search for lower electronic states, 3 runs (3 to 15 atoms): 9 to 36 s each on 8 vCPUs (AMD EPYC).", "optB88-vdW single point of a molecule in the DFT code, with a search for lower electronic states, 3 runs (3 to 15 atoms): 16 to 37 s each on 8 vCPUs (AMD EPYC).", "HSE06-D3(BJ) single point of a molecule in the DFT code, with a search for lower electronic states, 3 runs (3 to 15 atoms): 10 to 86 s each on 8 vCPUs (AMD EPYC, Intel Xeon).", "ωB97M-V single point of a molecule in the DFT code, with a search for lower electronic states, 3 runs (3 to 15 atoms): 44 to 135 s each on 8 vCPUs (AMD EPYC).", "rev-vdW-DF2 single point, with a search for lower electronic states (177 atoms): 112 s on 16 vCPUs (AMD EPYC).", "optB88-vdW single point, with a search for lower electronic states (177 atoms): 101 s on 16 vCPUs (AMD EPYC).", "HSE06-D3(BJ) single point, with a search for lower electronic states (177 atoms): 21 s on one H200.", "ωB97M-V single point, with a search for lower electronic states (177 atoms): 54 s on one H200.", "rev-vdW-DF2 single points on 4 structures in the DFT code, with a search for lower electronic states, 2 runs (180 atoms): 392 to 422 s each on 16 vCPUs (AMD EPYC).", "optB88-vdW single points on 4 structures in the DFT code, with a search for lower electronic states, 2 runs (180 atoms): 360 to 395 s each on 16 vCPUs (AMD EPYC).", "HSE06-D3(BJ) single points on 4 structures in the DFT code, with a search for lower electronic states, 2 runs (180 atoms): 84 to 88 s each on one H200.", "ωB97M-V single points on 4 structures in the DFT code, with a search for lower electronic states, 2 runs (180 atoms): 215 s each on one H200.", "r²SCAN+rVV10 force constants by finite differences in the DFT code, 10 runs (165 to 180 atoms): 165 to 4,088 s each on 16 vCPUs (AMD EPYC, Intel Xeon).", "r²SCAN+rVV10 force constants by finite differences in the DFT code, 2 runs (3 to 15 atoms): 57 to 877 s each on 8 vCPUs (AMD EPYC, Intel Xeon)."]}